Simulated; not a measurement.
{"formula": "La2Rh4GaSi3", "space_group": "P-4m2", "property": "electric field gradients and quadrupole couplings", "method": {"name": "r²SCAN", "program": "dft", "known_error": "In our tests on 74 crystals, 83 quadrupole couplings of various elements lay typically 10% from the measured ones, and within 25% four times in five, though small ones can be far off."}, "notes": ["The gradients are for atoms at rest. Vzz is the tensor's principal value of largest size. A coupling is the size of eQVzz/h, for the isotope's tabulated quadrupole moment Q (Stone, IAEA, INDC(NDS)-0833, 2021). A site's number counts its element's sites in the structure's order."], "values": {"sites": {"La": {"Vzz_1e21_V_per_m2": 5.43, "asymmetry": 0.45, "isotope": "139La", "quadrupole_coupling_size_MHz": 27.0, "highest_NQR_line_MHz": 5.67}, "Rh1": {"Vzz_1e21_V_per_m2": 1.74, "asymmetry": 0.0}, "Rh2": {"Vzz_1e21_V_per_m2": 2.43, "asymmetry": 0.0}, "Rh3": {"Vzz_1e21_V_per_m2": 6.54, "asymmetry": 0.06}, "Ga": {"Vzz_1e21_V_per_m2": -2.35, "asymmetry": 0.0, "Vzz_axis": "along c", "isotope": "69Ga", "quadrupole_coupling_size_MHz": 9.7, "highest_NQR_line_MHz": 4.85}, "Si1": {"Vzz_1e21_V_per_m2": -2.24, "asymmetry": 0.0}, "Si2": {"Vzz_1e21_V_per_m2": -1.91, "asymmetry": 0.17}}}, "structure": {"cell": {"a": 4.215, "c": 10.005}, "sites": [["La", "2g", 0, 0.5, 0.2537], ["Rh", "1a", 0, 0, 0], ["Rh", "1b", 0.5, 0.5, 0], ["Rh", "2g", 0, 0.5, 0.6337], ["Ga", "1c", 0.5, 0.5, 0.5], ["Si", "1d", 0, 0, 0.5], ["Si", "2g", 0, 0.5, 0.8766]], "relaxed_in": "r²SCAN", "starting_structure": "a calculated one from the Alexandria database"}, "ground_state": {"method": "r²SCAN", "program": "dft", "energy_above_hull_meV_per_atom": 37, "magnetic_order": "none"}, "notes_on_the_results": {"notes": ["By Löwdin's projections, Ga's p orbital along the axis of Vzz holds 0.75 electrons, and the two across it 0.70 each on average. These counts move charge from anions to cations, so they compare only between sites with like neighbours, and to about 0.03 electron. In our tests an imbalance of under 0.2 electron followed the gradient poorly.", "At La, Rh1, Rh2, Rh3, Si1 and Si2, a coarser mesh of k-points may change the gradient by up to a quarter, or by 0.04 × 10²¹ V/m² where it is small."]}, "run_times": {"this_property": ["r²SCAN single point with electric field gradients (10 atoms, 2,250 k-points): 28 s on 16 vCPUs (AMD EPYC).", "r²SCAN single point with electric field gradients (10 atoms, 1,024 k-points): 39 s on 4 vCPUs (AMD EPYC).", "r²SCAN single point (10 atoms, 486 k-points): 39 s on 4 vCPUs (AMD EPYC).", "Together these used 13 vCPU-minutes."]}}